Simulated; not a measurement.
{"formula": "Sr2PdAu", "space_group": "P2_1/m", "property": "Bader charges", "method": {"name": "r²SCAN, with Bader's analysis of the density", "program": "our DFT code", "known_error": "In our tests on over 100 crystals, our DFT code's and VASP's mean charges of an element differed by 0.01 e in the median, and by about 0.3 e at most, in perchlorates, where our DFT code's match a calculation with all the electrons."}, "notes": ["A Bader charge is not an oxidation state: in a salt it's usually smaller, and in an alloy it also counts how the atoms share the space.", "Our own script averages the atoms' charges, and gives any maximum of the density on a bond between two like atoms of a non-metal or metalloid to those atoms.", "Electrons between the atoms, as in an electride, count as an atom's unless the density has a maximum there.", "The values leave out spin–orbit coupling."], "structure": {"cell": {"a": 6.139, "b": 4.607, "c": 8.57, "beta": 110.42}, "sites": [["Sr", "2e", 0.2202, 0.25, 0.4326], ["Sr", "2e", 0.2242, 0.25, 0.9288], ["Pd", "2e", 0.6431, 0.25, 0.285], ["Au", "2e", 0.6494, 0.25, 0.7864]], "relaxed_in": "r²SCAN", "starting_structure": "a calculated one from the Alexandria database"}, "values": {"mean_charges_e": {"Sr": 1.34, "Pd": -1.34, "Au": -1.33}, "mean_basin_volumes_Å3": {"Sr": 21.0, "Pd": 35.0, "Au": 36.6}}, "ground_state": {"method": "r²SCAN", "program": "our DFT code", "energy_above_hull_meV_per_atom": 0, "magnetic_order": "none"}, "run_times": {"this_property": ["Our DFT code, r²SCAN single point with Bader charges (8 atoms, 378 k-points): 15 s on 16 vCPUs (AMD EPYC)."]}}